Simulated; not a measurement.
{"formula": "PtGeS", "space_group": "Pca2_1", "property": "relaxed structure and formation energy", "method": {"name": "r²SCAN", "program": "our DFT code", "known_error": "On compounds other than oxides and halides in our tests, it missed measured formation enthalpies by 0.06 eV per atom and volumes by 1.6% on average. Its competing phases and elements may have used any of our builds. Put on one zero, their energies agreed within 0.13 meV per atom in nine of ten, but about one magnetic run in fifty ended in another state."}, "notes": ["A learned potential took the relaxation's first steps, and DFT finished it. No distortion of lower symmetry was looked for, except any that an order of spins or orbitals brings, so the crystal may be unstable against one.", "The values with spin–orbit coupling rest on a further run, with no atom moved. All the others leave it out. In our tests on six compounds, our DFT code and VASP differed by 0.01 eV per atom on average in the coupling's effect on the formation energy.", "The hull is built from a list of measured and predicted phases of these elements, in the same method. Most of those were relaxed by a learned potential and then loosely by DFT, which in a few left the potential's cell as it was.", "In our tests the cohesive energies of 22 transition metals missed by 0.4 eV per atom on average, and a compound carries its elements' errors in proportion.", "The formation energy is relative to fcc Pt, diamond Ge and orthorhombic S₈."], "structure": {"cell": {"a": 5.896, "b": 5.936, "c": 5.868}, "sites": [["Pt", "4a", 0.003, 0.2498, 0], ["Ge", "4a", 0.1132, 0.1317, 0.3864], ["S", "4a", 0.1136, 0.637, 0.1109]], "relaxed_in": "r²SCAN", "before_relaxation": {"source": "a calculated one from the Materials Project", "space_group": "Pca2_1", "cell": {"a": 5.894, "b": 5.937, "c": 5.868}, "sites": [["Pt", "4a", 0.0027, 0.25, 0], ["Ge", "4a", 0.1131, 0.1317, 0.3866], ["S", "4a", 0.1135, 0.637, 0.1111]]}}, "values": {"formation_energy_eV_per_atom": -0.678, "energy_above_hull_meV_per_atom": 0, "cohesive_energy_eV_per_atom": 4.85, "band_gap_eV": 1.04, "gap_is_direct": false, "least_direct_gap_eV": 1.6, "density_g_per_cm3": 9.7, "volume_Å3_per_atom": 17.11, "magnetic_order": "none", "formation_energy_with_spin_orbit_eV_per_atom": -0.665, "band_gap_with_spin_orbit_eV": 1.05, "least_direct_gap_with_spin_orbit_eV": 1.56, "dimensions_of_bonding": 3, "is_polar": true, "nearest_neighbours_Å": {"Ge–S": 2.33, "Pt–Ge": 2.46}, "neighbours": {"Pt": "3 Ge at 2.46 Å and 3 S at 2.48 Å", "Ge": "1 S at 2.33 Å and 3 Pt at 2.46 Å [2 more S at 3.35 to 3.41 Å]", "S": "1 Ge at 2.33 Å and 3 Pt at 2.48 Å [SGePt₃ tetrahedron, angles 102 to 115°]"}, "shortest_distances_of_other_pairs_Å": {"Ge–Ge": 3.34}, "lowest_mixture_of_other_formulas": [{"formula": "PtGe", "space_group": "Pnma", "share_of_atoms": 0.444, "formation_energy_eV_per_atom": -0.471, "structure_is_from": "the Materials Project"}, {"formula": "GeS2", "space_group": "P2_1/c", "share_of_atoms": 0.333, "formation_energy_eV_per_atom": -0.402, "structure_is_from": "the Materials Project"}, {"formula": "PtS", "space_group": "P4_2/mmc", "share_of_atoms": 0.222, "formation_energy_eV_per_atom": -0.546, "structure_is_from": "the Materials Project"}], "energy_above_that_mixture_meV_per_atom": -213}, "notes_on_the_results": {"notes": ["Through its 3 S, Pt shares corners with 6 Pt (Pt–S–Pt 115°). That count leaves out Ge.", "Another structure of this formula, one built by analogy with a form of PtSnS, in space group P2_13, lies 18 meV per atom above the crystal.", "The relaxed crystal is itself among the listed phases, one from the Materials Project, and the Materials Project or the COD lists a sample in its space group.", "No moments survive from a start with parallel spins.", "The band gap is indirect, from a point near k = (0.4, 0.4, 0) to a point near k = (0.39, 0.5, 0.38). The least direct gap lies at a point near k = (0.37, 0.43, 0.31). Here k is in the reciprocal axes of the conventional cell.", "At its size, the gap in r²SCAN is typically 20 to 40% too narrow, by our tests, and can be under half the real one."]}, "run_times": {"relaxation_and_ground_state": ["Our DFT code, r²SCAN single point, 3 runs (12 atoms): from 10 s (36 k-points) to 22 s (200 k-points) on 4 vCPUs (AMD EPYC), summing to 52 s.", "Our DFT code, r²SCAN relaxation (12 atoms, 54 k-points, 5 steps): 18 s on 4 vCPUs (AMD EPYC).", "Our DFT code, r²SCAN single point with band energies, 4 runs (12 atoms, 54 k-points): from 19 s (bands at 40 k-points) to 30 s (bands at 85 k-points) on 4 vCPUs (AMD EPYC), summing to 93 s.", "Our DFT code, r²SCAN+SOC single point with band energies (12 atoms, 36 k-points, bands at 17 k-points): 14 s on 16 vCPUs (AMD EPYC).", "Together these used 15 vCPU-minutes."]}}